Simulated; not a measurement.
{"material": "amorphous SiO₂/largely crystalline HfO₂ with an oxide layer of Ti", "family": "dipole layers between amorphous silica and largely crystalline hafnia", "design": {"dopant": "Ti", "codopant": null, "share": 50}, "added_cations_1e14_per_cm2": {"Ti": 7.26}, "method": "Learned potentials made this structure. NEP89 quenched the two films, and PET-MAD relaxed them, and then, with every mass set to 25 u, melted the middle of the stack at 5000 K, held it at 3200 K for 4.5 ps, cooled it to 1400 K in 9 ps and then to 100 K, and relaxed it. r²SCAN at 500 eV (PAW, Γ point, dipole correction) then relaxed it for up to 12 steps, towards 0.12 eV/Å. Atoms tagged 0 stayed where the potentials put them, and those tagged 2 moved as one body. The undoped stacks' and crystalline oxides' values were calculated beforehand in the DFT code, with the same PAW files. A threshold shift is the vacuum step of a blank, which is the same stack with a layer of HfO₂, less this stack's.", "check_against_measurements": "This method missed its check: for six elements, differences between mean shifts were 0.32 V off, where 0.25 was allowed and predicting no change gives 0.44. That supports a large change's direction, and not its size. The other quantities are unchecked. Measured with Ti alone, in other stacks: about +0.25 V for 1 nm of its oxide (Maeng et al., Applied Physics Letters 96, 082905, 2010).", "limits": "There is no silicon channel, gate metal or fixed charge, and the layer was put at the interface by hand. The potentials have no explicit long-range electrostatics. PET-MAD's energies favour large dipoles more than r²SCAN's do, so it probably exaggerates differences between layers. The slab's free faces can set its gap. The melt's height is fixed by an assumed volume for each oxide, which the added thickness mostly repeats.", "note": "This is one small glass. Its step scatters from glass to glass by 0.6 to 1.2 V, depending on the layer, so only the mean of many is a prediction. A state's shares are as the DFT code divides it among the atoms, and another division would give other shares.", "zero_of_the_shifts": "The blank only adds HfO₂ to HfO₂, which should shift nothing, yet its vacuum step lies 0.26 ± 0.05 V from that of the stack with no layer, for an unknown cause. So the zero of these shifts is unsure by about that much, and those from the blank were mostly more negative than the measured ones. This layer's mean shift is negative from the blank and positive from the stack with no layer, so the calculation doesn't show which way it moves a threshold.", "threshold_shift_of_all_cells_V": {"mean": -0.029, "standard_error": 0.062, "cells": 127, "mean_from_the_stack_with_no_layer": 0.234}, "r2SCAN": {"vacuum_step_hafnia_less_silica_eV": -0.958, "slab_gap_eV": 3.043, "highest_filled_state_shares": {"O": 0.93, "Si": 0.0, "Hf": 0.04, "Ti": 0.03}, "lowest_empty_state_shares": {"O": 0.2, "Si": 0.01, "Hf": 0.04, "Ti": 0.75}, "threshold_shift_V": -0.097, "largest_force_left_eV_per_angstrom": 0.094, "dopants": {"Ti": {"effective_coordination_number": 4.21, "oxygen_bond_angstrom": 1.856, "share_of_its_oxygens_on_Si": 0.23, "share_of_its_oxygens_on_Hf": 0.73}}, "Si_O_Si_bridges": 44, "oxygens_on_one_Si": 8, "O_O_bonds": 0}, "structure_from_the_learned_potentials": {"cell_angstrom": [10.5, 10.5, 29.0], "elements": "O Si O O O Si Si Si Si O O Si O O Si O O Si O O O Si O O O O O Si Si Si O O O O O Si O Si O Si O O O Si Si O O O Si Si O O Si O Si O O O O O O Si O O Si O O O O O O Si Hf O O Hf O Hf O Hf O O Hf O Hf O O O O O Hf Hf Hf O O Hf O O O Hf O Hf O Hf O O O O Hf Hf Hf Hf O Hf O O O Hf O O O O O Hf O Hf O O O O Hf O O O O Hf O O O O O Hf O O Ti O Ti Ti O O Ti O Ti O Ti O Ti O O O O O O O O O O Ti", "tags": "000101101000011110101101111000110100010111000001100111101000011001010111222211211122221111112221221122221111221112222112212122111112211121222211111111111111111111111111", "positions_angstrom": [[9.705, 2.914, 5.31], [5.353, 4.503, 6.72], [2.316, 9.972, 5.834], [6.25, 3.589, 10.547], [0.91, 6.389, 7.65], [9.146, 6.021, 11.826], [5.28, 0.114, 11.772], [0.956, 6.766, 6.051], [1.372, 7.061, 11.653], [6.154, 0.969, 7.916], [7.594, 1.298, 5.748], [10.492, 2.656, 8.46], [0.578, 3.699, 7.364], [7.738, 5.067, 18.566], [4.908, 2.748, 10.856], [1.409, 7.22, 10.038], [2.272, 10.074, 10.184], [9.18, 1.547, 6.086], [5.39, 10.206, 10.19], [6.654, 5.392, 6.341], [1.277, 3.229, 11.498], [2.363, 9.865, 11.801], [1.204, 1.643, 8.838], [1.226, 0.284, 12.483], [2.986, 1.326, 19.609], [6.432, 9.957, 12.694], [8.982, 6.355, 10.252], [7.882, 5.614, 7.346], [3.874, 9.891, 6.371], [2.011, 6.292, 8.836], [10.372, 7.017, 12.37], [6.307, 6.205, 9.954], [5.508, 2.968, 6.203], [2.075, 5.656, 11.976], [10.183, 0.298, 5.736], [0.75, 9.684, 6.3], [4.953, 0.424, 5.668], [7.646, 7.134, 9.688], [9.308, 1.839, 7.685], [2.349, 4.35, 11.067], [10.24, 10.427, 10.369], [3.804, 3.778, 11.39], [0.666, 5.363, 5.228], [6.073, 1.426, 6.35], [3.725, 6.947, 6.533], [9.153, 5.271, 6.502], [5.13, 4.514, 8.341], [2.221, 4.82, 9.507], [10.161, 3.185, 11.369], [10.303, 4.247, 6.043], [4.221, 5.457, 6.076], [9.846, 3.272, 9.789], [0.99, 0.068, 9.295], [9.3, 9.866, 12.972], [6.323, 4.694, 9.405], [3.804, 10.355, 7.935], [9.611, 1.842, 12.072], [2.442, 7.147, 5.597], [4.506, 8.368, 6.296], [0.769, 9.697, 7.933], [0.193, 8.203, 5.834], [4.278, 6.994, 14.642], [7.817, 6.38, 12.638], [7.91, 7.113, 7.997], [4.909, 0.551, 8.885], [2.123, 8.327, 12.253], [7.689, 4.542, 8.568], [4.341, 1.935, 9.566], [3.37, 6.848, 8.13], [3.832, 10.187, 12.336], [7.338, 8.3, 10.767], [10.158, 0.302, 11.989], [0.968, 6.567, 23.334], [0.96, 2.565, 21.766], [0.968, 5.09, 21.95], [4.466, 1.313, 23.346], [9.942, 9.396, 20.232], [5.516, 8.451, 16.829], [2.718, 5.416, 23.766], [1.115, 2.021, 19.632], [5.946, 9.943, 15.48], [4.711, 5.365, 18.954], [6.215, 3.976, 22.24], [6.218, 0.165, 23.772], [0.964, 1.31, 23.346], [7.964, 10.344, 21.952], [6.205, 3.649, 20.184], [2.123, 0.585, 15.91], [2.519, 3.848, 20.1], [7.544, 4.685, 15.789], [5.888, 1.287, 17.008], [4.312, 10.184, 19.43], [7.966, 6.566, 23.336], [4.463, 7.814, 21.758], [0.966, 10.345, 21.944], [8.058, 3.191, 19.473], [2.715, 2.607, 23.72], [7.961, 2.566, 21.76], [4.425, 10.267, 17.418], [0.906, 8.223, 19.486], [6.218, 7.856, 23.714], [7.965, 1.315, 23.344], [4.467, 10.341, 21.957], [2.716, 3.974, 22.244], [8.713, 1.167, 19.361], [5.135, 7.354, 13.307], [2.673, 9.179, 20.174], [5.478, 1.377, 19.085], [6.216, 9.228, 22.242], [9.715, 9.231, 22.23], [6.231, 5.101, 17.222], [8.94, 1.006, 17.066], [8.925, 8.506, 18.258], [4.467, 6.561, 23.341], [2.71, 7.859, 23.711], [9.708, 2.61, 23.722], [7.962, 7.816, 21.751], [1.11, 5.028, 18.736], [9.328, 7.056, 16.065], [9.717, 5.421, 23.764], [4.465, 5.09, 21.951], [7.333, 1.432, 15.399], [9.716, 7.861, 23.701], [4.414, 3.102, 19.402], [4.463, 2.562, 21.761], [2.715, 9.227, 22.236], [5.218, 6.479, 15.895], [1.942, 5.662, 17.044], [10.039, 3.642, 19.944], [4.51, 8.078, 18.615], [9.64, 8.382, 14.608], [9.717, 0.166, 23.762], [6.216, 5.415, 23.764], [10.306, 6.546, 19.116], [2.313, 6.545, 19.655], [8.04, 9.8, 19.532], [2.711, 0.164, 23.765], [6.893, 7.143, 17.525], [7.966, 5.093, 21.949], [0.968, 7.815, 21.748], [6.213, 2.607, 23.715], [9.714, 3.978, 22.245], [7.192, 10.33, 17.699], [1.617, 3.104, 18.001], [4.086, 6.792, 19.822], [0.31, 1.034, 17.952], [9.322, 4.262, 15.803], [7.365, 10.359, 14.444], [1.068, 8.641, 14.915], [0.092, 5.021, 14.722], [8.804, 6.778, 17.781], [3.056, 6.012, 14.381], [2.208, 9.279, 16.109], [6.142, 9.434, 20.156], [1.277, 2.086, 16.424], [9.953, 4.732, 17.372], [1.818, 5.087, 15.356], [7.582, 8.359, 14.205], [5.067, 3.252, 17.385], [9.97, 2.397, 15.862], [7.633, 2.517, 17.607], [5.384, 1.71, 11.99], [1.534, 8.799, 17.689], [9.497, 4.472, 12.066], [3.795, 8.353, 15.496], [2.189, 3.321, 15.442], [9.006, 10.005, 15.608], [6.768, 7.902, 12.615]]}, "structure_after_r2SCAN": {"cell_angstrom": [10.5, 10.5, 29.0], "elements": "O Si O O O Si Si Si Si O O Si O O Si O O Si O O O Si O O O O O Si Si Si O O O O O Si O Si O Si O O O Si Si O O O Si Si O O Si O Si O O O O O O Si O O Si O O O O O O Si Hf O O Hf O Hf O Hf O O Hf O Hf O O O O O Hf Hf Hf O O Hf O O O Hf O Hf O Hf O O O O Hf Hf Hf Hf O Hf O O O Hf O O O O O Hf O Hf O O O O Hf O O O O Hf O O O O O Hf O O Ti O Ti Ti O O Ti O Ti O Ti O Ti O O O O O O O O O O Ti", "tags": "000101101000011110101101111000110100010111000001100111101000011001010111222211211122221111112221221122221111221112222112212122111112211121222211111111111111111111111111", "positions_angstrom": [[9.705, 2.914, 5.31], [5.353, 4.503, 6.72], [2.316, 9.972, 5.834], [6.277, 3.595, 10.534], [0.91, 6.389, 7.65], [9.264, 6.044, 11.818], [5.353, 0.136, 11.761], [0.956, 6.766, 6.051], [1.483, 7.07, 11.624], [6.154, 0.969, 7.916], [7.594, 1.298, 5.748], [10.492, 2.656, 8.46], [0.578, 3.699, 7.364], [8.179, 5.224, 18.276], [4.94, 2.753, 10.845], [1.429, 7.232, 10.019], [2.326, 10.095, 10.157], [9.18, 1.547, 6.086], [5.407, 10.204, 10.179], [6.654, 5.392, 6.341], [1.332, 3.184, 11.448], [2.456, 9.864, 11.768], [1.204, 1.643, 8.838], [1.255, 0.217, 12.443], [3.49, 1.419, 19.32], [6.606, 10.046, 12.58], [9.05, 6.317, 10.239], [7.882, 5.614, 7.346], [3.874, 9.891, 6.371], [2.011, 6.292, 8.836], [10.485, 7.084, 12.334], [6.366, 6.217, 9.974], [5.508, 2.968, 6.203], [2.085, 5.623, 11.942], [10.183, 0.298, 5.736], [0.75, 9.684, 6.3], [4.953, 0.424, 5.668], [7.72, 7.119, 9.676], [9.308, 1.839, 7.685], [2.384, 4.329, 11.031], [10.271, 10.429, 10.304], [3.846, 3.798, 11.364], [0.666, 5.363, 5.228], [6.073, 1.426, 6.35], [3.725, 6.947, 6.533], [9.153, 5.271, 6.502], [5.13, 4.514, 8.341], [2.224, 4.814, 9.483], [10.215, 3.19, 11.358], [10.303, 4.247, 6.043], [4.221, 5.457, 6.076], [9.857, 3.284, 9.787], [1.037, 0.07, 9.27], [9.298, 9.83, 12.791], [6.328, 4.712, 9.406], [3.804, 10.355, 7.935], [9.669, 1.836, 12.05], [2.442, 7.147, 5.597], [4.506, 8.368, 6.296], [0.769, 9.697, 7.933], [0.193, 8.203, 5.834], [4.599, 7.092, 14.389], [8.014, 6.494, 12.689], [7.91, 7.113, 7.997], [4.909, 0.551, 8.885], [2.307, 8.305, 12.172], [7.689, 4.542, 8.568], [4.349, 1.936, 9.566], [3.37, 6.848, 8.13], [3.903, 10.226, 12.342], [7.503, 8.342, 10.695], [10.214, 0.302, 11.897], [1.501, 6.667, 23.018], [1.493, 2.665, 21.45], [1.501, 5.19, 21.634], [4.999, 1.413, 23.03], [10.473, 9.506, 19.907], [6.001, 8.613, 16.437], [3.251, 5.517, 23.45], [1.633, 2.115, 19.313], [6.284, 10.299, 15.239], [5.227, 5.496, 18.666], [6.748, 4.077, 21.924], [6.751, 0.265, 23.456], [1.497, 1.41, 23.03], [8.497, 10.444, 21.636], [6.739, 3.761, 19.869], [2.544, 0.634, 15.545], [3.028, 3.947, 19.78], [7.973, 4.765, 15.512], [6.384, 1.423, 16.733], [4.83, 10.298, 19.129], [8.5, 6.666, 23.02], [4.996, 7.914, 21.442], [1.499, 10.445, 21.628], [8.589, 3.326, 19.156], [3.248, 2.707, 23.404], [8.494, 2.667, 21.444], [4.922, 10.405, 17.151], [1.432, 8.301, 19.216], [6.752, 7.956, 23.398], [8.498, 1.415, 23.028], [5.0, 10.442, 21.641], [3.249, 4.075, 21.928], [9.254, 1.308, 19.058], [5.374, 7.482, 13.012], [3.218, 9.239, 19.861], [5.997, 1.495, 18.81], [6.749, 9.328, 21.926], [10.248, 9.331, 21.914], [6.651, 5.256, 16.898], [9.443, 1.116, 16.78], [9.286, 8.551, 18.052], [5.0, 6.661, 23.025], [3.243, 7.959, 23.395], [10.242, 2.711, 23.406], [8.495, 7.916, 21.435], [1.61, 5.105, 18.46], [9.725, 7.056, 15.867], [10.25, 5.522, 23.448], [4.998, 5.19, 21.635], [7.883, 1.588, 15.116], [10.25, 7.962, 23.385], [4.936, 3.21, 19.118], [4.996, 2.663, 21.445], [3.248, 9.328, 21.92], [5.597, 6.561, 15.565], [2.393, 5.748, 16.744], [10.576, 3.764, 19.65], [5.036, 8.195, 18.248], [9.894, 8.359, 14.445], [10.25, 0.267, 23.446], [6.749, 5.515, 23.448], [10.816, 6.642, 18.821], [2.834, 6.636, 19.333], [8.538, 9.945, 19.259], [3.244, 0.265, 23.449], [7.311, 7.245, 17.154], [8.499, 5.194, 21.633], [1.501, 7.916, 21.432], [6.746, 2.708, 23.399], [10.247, 4.079, 21.929], [7.707, 10.471, 17.416], [2.134, 3.192, 17.677], [4.601, 6.949, 19.481], [0.825, 1.132, 17.632], [9.734, 4.3, 15.579], [7.789, 10.525, 14.219], [1.327, 8.656, 14.697], [0.457, 5.1, 14.48], [9.206, 6.83, 17.596], [3.379, 6.138, 14.086], [2.555, 9.342, 15.787], [6.656, 9.534, 19.852], [1.766, 2.168, 16.106], [10.406, 4.731, 17.141], [2.192, 5.156, 15.075], [7.722, 8.478, 14.279], [5.542, 3.369, 17.104], [10.476, 2.468, 15.545], [8.165, 2.658, 17.304], [5.427, 1.732, 11.98], [1.991, 8.908, 17.41], [9.605, 4.494, 12.072], [4.194, 8.481, 15.215], [2.635, 3.409, 15.085], [9.43, 10.085, 15.364], [7.024, 8.063, 12.555]]}, "run_times": ["melt and quench of 2 cells with the learned potential PET-MAD, 64 runs (168 atoms): 2,288 to 5,323 s each on 4 vCPUs (AMD EPYC, Intel Xeon).", "r²SCAN relaxation, 128 runs (168 atoms): 71 to 881 s each on 16 vCPUs (AMD EPYC, Intel Xeon).", "HSE06 single point, 4 runs (168 atoms): 429 to 846 s each on 16 vCPUs (AMD EPYC, Intel Xeon)."]}